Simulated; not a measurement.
{"formula": "V3Ga", "space_group": "Pm-3n", "property": "surface energy and work function", "of": {"face": "(1 1 0)", "terminations": ["2 V, with V at 0.78 Å beneath it as cut", "2 Ga, with 2 V at 0.88 Å beneath it as cut"]}, "method": {"name": "r²SCAN on a slab", "program": "dft", "known_error": "In our r²SCAN tests on four faces of Fe and Ni, work functions were 0.25 to 1.0 eV too low, and Fe's mean surface energy matched measurement; other magnets' are untested."}, "notes": ["Those differ slightly, which adds to the error of any difference between the runs, and can by itself fail a check.", "The slab was started in the crystal's magnetic order, and no other was tried at the face.", "The surface stress is rough: in our test on one face of a metal, it went from 0.8 to 1.9 N/m with the mesh and the thickness.", "The moments are sizes, for each element's outermost atoms, however deep those lie. Each is within a sphere whose radius is about 0.4 of its atom's shortest bond, so a change in that bond at the face changes the value by that alone.", "The cut breaks 36.7 V–Ga (2.67 to 2.72 Å) and 30.6 V–V (2.41 to 3.05 Å) bonds per nm², for the two new faces together.", "The slab's two sides differ, so its energy and stress are their means, and any pair of numbers is in the order of the terminations.", "The slab is bare and stoichiometric. A learned potential (PET-OMat) chose its cut and starting positions, from which r²SCAN relaxed it, with its middle held. A reconstruction may have been missed, and no other thickness was tried.", "The remaining notes are on the crystal's structure and ground state.", "A real form can lie above another if it is made at high pressure or temperature. DFT can also misrank two forms, as r²SCAN puts rutile above anatase, and hcp Co above bcc.", "r²SCAN can give a metal moments that are too large, or that the real one lacks, and can choose the wrong order."], "caution": "The crystal's structure or ground state is in some doubt; see the notes after the results.", "structure": {"cell": {"a": 4.815}, "sites": [["V", "6c", 0.25, 0, 0.5], ["Ga", "2a", 0, 0, 0]], "relaxed_in": "r²SCAN", "starting_structure": "a calculated one from the Materials Project", "slab": {"atoms": 24, "thickness_A": 10.3, "surface_cell": {"a": 4.82, "b": 6.78, "gamma": 89.4}}}, "values": {"mean_surface_energy_J_per_m2": 2.47, "work_function_eV": [3.77, 4.71], "mean_tensile_surface_stress_averaged_over_directions_N_per_m": 2.0, "outer_atoms_move_out_from_slab_middle_A": [{"V": 0.0}, {"Ga": -0.13}], "moment_within_spheres_of_topmost_atoms_μB": [{"V": 1.97}, {"V": 1.51}], "their_moment_within_spheres_in_the_crystal_μB": [{"V": 1.19}, {"V": 1.19}]}, "ground_state": {"method": "r²SCAN", "program": "dft", "energy_above_hull_meV_per_atom": 29, "magnetic_order": "antiferromagnetic"}, "notes_on_the_results": {"notes": ["Another cut of this face gives 2.46 J/m², as the mean of its two sides.", "Another cut of this face gives 2.46 J/m².", "The remaining notes are on the crystal's structure and ground state.", "The crystal lies 29 meV per atom above another structure of this formula, one from our own calculations in space group Fm-3m.", "In its magnetic order, a distortion strains the crystal by up to 0.8% and shifts atoms by up to 0.05 Å, which is averaged out in the structure that is given."]}, "run_times": {"this_property": ["The learned potential PET-OMat, first guess at the structure, which DFT may not use (8 atoms): 8 s on 4 vCPUs (Intel Xeon).", "The learned potential PET-OMat, screening and relaxations of candidate slabs, 3 runs (at most 96 atoms): from 49 s (1 face) to 2.5 min (8 faces) on 16 vCPUs, summing to 5.1 min.", "r²SCAN relaxation in a fixed cell, 4 runs (spin-polarised, cell with vacuum): from 2.1 min (24 atoms, 48 k-points, 6 steps) to 16 min (64 atoms, 24 k-points, 9 steps) on 16 vCPUs (AMD EPYC), summing to 34 min.", "r²SCAN single point, 12 runs (spin-polarised): from 66 s (8 atoms, 2,016 k-points) to 7.5 min (48 atoms, 48 k-points, cell with vacuum) on 16 vCPUs (AMD EPYC), summing to 45 min.", "r²SCAN single point (64 atoms, 40 k-points, spin-polarised, cell with vacuum): 5.7 min on 32 vCPUs (AMD EPYC).", "r²SCAN relaxation in a fixed cell, 3 runs (spin-polarised, cell with vacuum): from 32 min (24 atoms, 48 k-points, 9 steps) to 4.1 h (64 atoms, 24 k-points, 7 steps) on 16 vCPUs (AMD EPYC), summing to 7.6 h.", "Together these used 147 vCPU-hours.", "These runs were for 7 cuts of its faces together."]}}